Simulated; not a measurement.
{"material": "amorphous Si₆₇B₃₃ oxide", "family": "silicate glasses and oxynitrides", "design": {"base": "Si", "second": "B", "second_percent": 33, "third": null, "third_percent": 0, "fourth": null, "fourth_percent": 0, "nitrogen": 0}, "nominal_atomic_percent": {"B": 11.64, "O": 64.73, "Si": 23.63}, "method": "The learned potential PET-MAD-S 1.6 cooled 6 melts of about 102 atoms (starting temperature 4200 to 4500 K) at 120 K/ps, with its pressure corrected to DFT's, to 45% of their starting temperature, and then to 300 K in a few ps. r²SCAN+rVV10 then relaxed each glass's atoms and volume at 0 K. Springs kept the hot anions from pairing. So fast a quench leaves more disorder than a real glass has, and the composition may really crystallise or unmix. VASP then calculated the cells in r²SCAN+rVV10 at one k-point, without spin. A cell counts as relaxed if no force is over 0.15 eV/Å. A learned potential proposes how the ions follow a strain or a field, and directions in which it slides are pinned. That can leave one cell's modulus a fifth too high. The moduli are Voigt's averages, an upper bound. Neighbours are counted within 1.32 times the cation's usual distance to its three nearest anions, and their means are over the cations. The mean bond length averages each kind of bond's median. The formation energy is from the elements' crystals and molecules, whose runs had their own cutoff and k-meshes, with no correction. The electrons' responses are plain r²SCAN's. The spectrum is of independent electrons on a finer mesh, with the empty bands raised by HSE06's shift. Tauc's line is fitted where α is 30,000 to 200,000 per cm, and no gap is given where it ends well below the cells' lowest transitions. The index is at 633 nm, from ε∞ in a finite field, with that spectrum's dispersion.", "check_against_measurements": {"summary": "Against measurements on dense films and bulk glasses of oxides and oxynitrides, this method's mean error, and its root-mean-square error in a change, were: density 1% low and 5% (45 cases); Young's modulus 18% low and 21% (29 cases); index 1% high and 3% (34 cases); dielectric constant κ 3% low and 37% (76 cases); Tauc gap 13% low and 23% (31 cases, and 1 with no value). Over amorphous materials of all sorts, they were 1% high and 2% for 50 bond lengths, and 1% high and 13% for 53 coordination numbers. No formation energy or thermal conductivity was compared.", "properties": {"density": {"bar": "met", "least_change_taken_as_resolved": "12%"}, "Young's modulus": {"bar": "missed, with an error in a change of 21% (23% among films), against a bar of 11% and 64% for predicting no change", "least_change_taken_as_resolved": "26%"}, "refractive index": {"bar": "missed, with an error in a change of 4.1% among films, against a bar of 3.5% and 19% for predicting no change", "least_change_taken_as_resolved": "7%"}, "dielectric constant κ": {"bar": "missed, with an error in a change of 37% (45% among films), against a bar of 15% and 90% for predicting no change", "least_change_taken_as_resolved": "57%"}, "Tauc gap": {"bar": "missed, with an error in a change of 23%, against a bar of 9% and 39% for predicting no change", "least_change_taken_as_resolved": "26%"}, "mean bond length": {"bar": "missed, with an error in a change of 2.7% among films, against a bar of 2% and 22% for predicting no change", "least_change_taken_as_resolved": "4%"}, "mean coordination number": {"bar": "missed, with an error in a change of 13% (15% among films), against a bar of 10% and 69% for predicting no change", "least_change_taken_as_resolved": "17%"}}}, "caution": "Some of these results are doubtful; see the notes after them.", "density_g_per_cm3": {"mean": 2.129, "standard_error": 0.037, "cells": 6}, "youngs_modulus_gpa": {"mean": 51.213, "standard_error": 2.791, "cells": 6}, "refractive_index": {"mean": 1.458, "standard_error": 0.01, "cells": 4}, "static_dielectric_constant": {"mean": 3.592, "standard_error": 0.096, "cells": 4}, "tauc_gap_ev": {"mean": 8.303, "standard_error": 0.115, "cells": 4}, "mean_coordination": {"mean": 3.653, "standard_error": 0.006, "cells": 6}, "mean_bond_length_angstrom": {"mean": 1.551, "standard_error": 0.001, "cells": 6}, "formation_energy_ev_per_atom": {"mean": -2.836, "standard_error": 0.008, "cells": 6}, "reuss_lower_bound_on_youngs_modulus_gpa": 42.526, "neighbours": {"B": {"O": {"number": 2.958, "median_distance_angstrom": 1.367}}, "O": {"B": {"number": 0.538, "median_distance_angstrom": 1.367}, "Si": {"number": 1.455, "median_distance_angstrom": 1.619}}, "Si": {"O": {"number": 4.0, "median_distance_angstrom": 1.619}}}, "spectrum": {"note": "Near and below the gap it includes the defect states that so fast a quench leaves.", "photon_energy_ev": [7.3, 7.8, 8.3, 8.8, 9.3, 9.8, 10.3, 10.8, 11.3], "epsilon_2": [0.0, 0.007, 0.033, 0.141, 0.452, 0.962, 1.342, 1.47, 1.698]}, "notes_on_the_results": {"known_limit": "Over the 6 cells of amorphous Si₆₇B₃₃ oxide, 4 of the 72 B atoms have only two neighbours. The learned potential's fast quench often leaves such atoms, so boron's coordination here, and the properties that depend on it, needn't be a real glass's.", "remarks": ["HSE06's highest filled and lowest empty levels at Γ, which may be a defect's, lie 6.74, 7.51, 7.37, 7.38 eV apart in the cells. It puts the six levels on each side of the gap 1.14 eV further apart, on average, than r²SCAN does.", "Tauc's line is fitted to the cells' mean r²SCAN spectrum of independent electrons, raised by that much, where α is 30,000 to 200,000 cm⁻¹. α first reaches 10,000 cm⁻¹ at 8.40 eV and 100,000 cm⁻¹ at 9.25 eV.", "The cells' own indices are 1.478, 1.442, 1.439, 1.474, and those cells' mean density is 2.103 g/cm³."]}, "run_times": ["melt and quench on the learned potential PET-MAD-S 1.6, 5 runs (102 atoms): 2,838 to 7,536 s each on 4 vCPUs (AMD EPYC, Intel Xeon).", "r²SCAN+rVV10 relaxation in VASP, 6 runs (102 atoms): 239 to 1,832 s each on 16 vCPUs (AMD EPYC, Intel Xeon).", "r²SCAN response to a field in VASP, 4 runs (102 atoms): 758 to 1,279 s each on 16 vCPUs (AMD EPYC, Intel Xeon).", "r²SCAN+rVV10 force constants in VASP, 4 runs (102 atoms): 414 to 1,774 s each on 16 vCPUs (AMD EPYC, Intel Xeon).", "r²SCAN+rVV10 elastic constants in VASP, 6 runs (102 atoms): 811 to 1,110 s each on 16 vCPUs (AMD EPYC, Intel Xeon).", "HSE06 levels in VASP, 4 runs (102 atoms): 129 to 156 s each on 16 vCPUs (AMD EPYC, Intel Xeon).", "r²SCAN optical spectrum in VASP, 4 runs (102 atoms): 443 to 654 s each on 16 vCPUs (AMD EPYC, Intel Xeon).", "melt and quench on the learned potential PET-MAD-S 1.6 (with VASP's single points, to correct its pressure) (102 atoms): 3,877 s on 4 vCPUs (Intel Xeon).", "r²SCAN response to a field in VASP (again, by damped steps, as the Born charges had missed their sum rule), 2 runs (102 atoms): 1,024 to 1,145 s each on 16 vCPUs (Intel Xeon)."]}